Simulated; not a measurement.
{"material": "amorphous C₅₁H₂₈Si₂₁ at 2.037 g/cm³", "family": "covalent amorphous films", "design": {"base": "C", "second": "H", "second_percent": 28, "third": "Si", "third_percent": 21, "fourth": null, "fourth_percent": 0, "packing": 82}, "nominal_atomic_percent": {"C": 51.0, "H": 28.0, "Si": 21.0}, "method": "One cell of this glass, which learned potentials quenched from the melt and DFT then relaxed. One cell's values scatter about the glass's. Springs hindered gas molecules from forming while it was hot, and where there is Si they also hinder any O from bonding to C or H. The density is an input. So fast a quench leaves far more dangling bonds than a real film has, and the composition may really crystallise or unmix. VASP then calculated the cells in r²SCAN+rVV10 at one k-point, without spin. A cell counts as relaxed if no force is over 0.15 eV/Å. A learned potential proposes how the ions follow a strain or a field, and directions in which it slides are pinned. That can leave one cell's modulus a fifth too high. The moduli are Voigt's averages, an upper bound. Neighbours are counted within 0.4 Å of the sum of their covalent radii but not across four-membered rings, and their means are over the atoms other than hydrogen. The mean bond length averages each kind of bond's median, and leaves out bonds to hydrogen. The formation energy is from the elements' crystals and molecules, whose runs had their own cutoff and k-meshes, with no correction. The electrons' responses are plain r²SCAN's. The spectrum is of independent electrons on a finer mesh, with the empty bands raised by HSE06's shift. The index is at 633 nm, from ε∞ in a finite field, with that spectrum's dispersion. A defect's absorption can pull a cell's index below √ε∞.", "check_against_measurements": {"summary": "Against measurements on deposited films, at their measured densities, this method's mean error, and its root-mean-square error in a change, were: Young's modulus 15% high and 31% (9 cases, and 4 with no value); index 31% high and 76% (10 cases, and 7 with no value); dielectric constant κ 4% low and 23% (13 cases, and 1 with no value). Over amorphous materials of all sorts, they were 1% high and 2% for 50 bond lengths, and 1% high and 13% for 53 coordination numbers. The index did no better than predicting no change. No formation energy or thermal conductivity was compared.", "properties": {"Young's modulus": {"bar": "missed, with an error in a change of 31%, against a bar of 22% and 143% for predicting no change", "least_change_taken_as_resolved": "37%"}, "dielectric constant κ": {"bar": "missed, with an error in a change of 23%, against a bar of 15% and 40% for predicting no change", "least_change_taken_as_resolved": "27%"}, "mean bond length": {"bar": "missed, with an error in a change of 2.7% among films, against a bar of 2% and 22% for predicting no change", "least_change_taken_as_resolved": "4%"}, "mean coordination number": {"bar": "missed, with an error in a change of 13% (15% among films), against a bar of 10% and 69% for predicting no change", "least_change_taken_as_resolved": "17%"}}, "failed": {"refractive index": "an error in a change of 76%, against a bar of 3.5% and 18% for predicting no change"}}, "caution": "Some of these results are doubtful; see the notes after them.", "atoms_in_the_cell": {"C": 62, "H": 34, "Si": 26}, "density_g_per_cm3": 2.037, "youngs_modulus_gpa": 111.142, "mean_coordination": 3.545, "mean_bond_length_angstrom": 1.77, "formation_energy_ev_per_atom": 0.24, "pressure_gpa": 1.143, "static_dielectric_constant": 10.5, "refractive_index": 2.842, "bulk_modulus_gpa": 71.255, "shear_modulus_gpa": 44.814, "electronic_dielectric_constant": 8.481, "hse06_gap_between_levels_at_gamma_ev": 1.004, "failures": [], "structure_from_the_learned_potential": {"cubic_cell_side_angstrom": 10.715, "positions_angstrom": {"C": [[8.692, 0.881, 9.312], [1.838, 2.637, 7.423], [7.541, 6.545, 8.57], [8.823, 9.262, 9.785], [4.194, 0.481, 3.748], [6.177, 4.583, 8.715], [8.359, 5.91, 7.662], [3.875, 9.316, 7.141], [8.688, 6.432, 1.447], [8.713, 4.458, 5.868], [9.51, 4.128, 1.609], [10.023, 5.282, 6.104], [8.029, 4.637, 7.192], [0.547, 2.229, 7.849], [7.942, 6.183, 2.651], [7.443, 8.56, 1.22], [8.962, 3.077, 5.285], [3.236, 6.657, 5.682], [3.709, 4.463, 6.872], [2.636, 6.245, 8.112], [2.544, 5.682, 9.454], [6.913, 9.184, 6.414], [9.323, 2.075, 9.32], [8.352, 0.115, 3.448], [10.346, 7.121, 9.909], [9.707, 3.191, 3.978], [10.229, 5.613, 10.338], [3.294, 3.61, 5.675], [9.538, 6.486, 6.931], [4.115, 9.014, 8.631], [1.764, 9.244, 4.958], [7.866, 5.18, 4.841], [9.243, 8.024, 10.35], [6.884, 7.042, 3.028], [0.025, 2.332, 9.092], [6.688, 5.875, 5.122], [6.461, 5.892, 9.136], [5.132, 0.457, 4.92], [6.143, 6.74, 4.19], [9.274, 4.15, 3.1], [2.121, 2.684, 6.057], [7.246, 0.766, 9.845], [6.635, 8.212, 2.266], [1.46, 2.755, 2.33], [1.824, 1.51, 10.601], [3.795, 5.22, 1.518], [3.383, 5.811, 6.932], [4.921, 3.96, 9.182], [0.837, 2.741, 10.262], [8.337, 5.159, 3.528], [2.926, 2.831, 8.319], [5.565, 6.522, 10.168], [4.125, 1.402, 2.743], [6.949, 3.966, 7.723], [9.367, 10.317, 9.028], [9.566, 5.474, 0.96], [3.91, 3.734, 8.094], [6.728, 1.911, 0.02], [1.429, 1.766, 5.245], [2.332, 10.129, 1.918], [1.819, 7.441, 7.859], [8.476, 7.673, 0.781]], "H": [[6.137, 0.783, 4.645], [9.888, 8.071, 4.582], [8.201, 0.505, 4.455], [6.637, 3.002, 7.334], [7.309, 2.821, 10.59], [0.003, 4.657, 6.673], [5.835, 8.882, 2.57], [4.638, 4.775, 2.054], [7.985, 2.612, 5.103], [10.506, 5.568, 5.171], [9.146, 7.239, 6.232], [7.723, 7.576, 8.816], [6.202, 5.743, 6.081], [9.607, 5.085, 9.595], [4.115, 2.981, 5.319], [2.462, 6.206, 5.04], [7.9, 9.848, 3.372], [8.558, 3.696, 1.235], [4.317, 10.014, 9.06], [9.841, 1.556, 1.297], [7.236, 9.988, 7.081], [4.811, 2.249, 2.774], [6.085, 6.473, 0.418], [9.482, 2.432, 5.982], [6.968, 8.245, 6.958], [1.176, 0.627, 10.52], [8.777, 2.942, 9.675], [7.852, 0.787, 2.749], [6.814, 1.658, 1.075], [10.576, 1.969, 7.063], [4.78, 1.167, 5.681], [7.613, 9.135, 5.578], [6.605, 0.69, 8.95], [3.014, 4.228, 4.82]], "Si": [[2.564, 1.343, 1.668], [10.189, 0.06, 3.189], [1.12, 7.707, 0.274], [1.06, 0.081, 5.899], [5.234, 8.385, 9.969], [3.409, 6.974, 2.317], [5.181, 9.486, 5.804], [10.615, 9.816, 7.78], [3.461, 8.848, 0.915], [10.703, 7.483, 8.071], [10.7, 2.754, 1.177], [0.408, 8.478, 3.878], [1.058, 6.628, 2.427], [3.195, 1.39, 9.391], [2.602, 10.657, 7.633], [0.56, 9.547, 1.63], [1.258, 4.69, 10.339], [7.162, 9.673, 10.466], [4.103, 5.35, 10.361], [4.99, 2.459, 10.294], [2.979, 9.807, 3.626], [0.506, 2.129, 3.76], [2.278, 8.77, 9.17], [2.555, 8.234, 6.333], [4.461, 7.479, 4.469], [2.048, 4.518, 1.841]]}}, "structure_relaxed_by_dft": {"cubic_cell_side_angstrom": 10.715, "positions_angstrom": {"C": [[8.636, 0.874, 9.31], [1.789, 2.659, 7.371], [7.497, 6.468, 8.554], [8.769, 9.26, 9.77], [4.183, 0.646, 3.83], [6.156, 4.481, 8.793], [8.308, 5.817, 7.651], [3.855, 9.263, 7.194], [8.702, 6.431, 1.449], [8.721, 4.333, 5.89], [9.478, 4.118, 1.579], [10.015, 5.181, 6.146], [8.001, 4.519, 7.217], [0.483, 2.235, 7.783], [8.013, 6.192, 2.7], [7.436, 8.572, 1.237], [8.967, 2.979, 5.246], [3.323, 6.602, 5.669], [3.753, 4.44, 6.906], [2.615, 6.206, 8.068], [2.518, 5.687, 9.409], [6.891, 9.189, 6.412], [9.267, 2.071, 9.316], [8.44, 0.142, 3.373], [10.281, 7.12, 9.868], [9.718, 3.124, 3.924], [10.148, 5.612, 10.274], [3.343, 3.616, 5.693], [9.476, 6.404, 6.916], [4.079, 8.957, 8.722], [1.9, 9.29, 4.861], [7.898, 5.096, 4.862], [9.173, 8.006, 10.317], [6.986, 7.065, 3.114], [10.659, 2.378, 9.014], [6.739, 5.794, 5.155], [6.44, 5.813, 9.166], [5.094, 0.498, 5.028], [6.235, 6.725, 4.256], [9.299, 4.123, 3.084], [2.117, 2.728, 6.025], [7.183, 0.763, 9.865], [6.715, 8.244, 2.348], [1.457, 2.894, 2.268], [1.738, 1.631, 10.548], [3.707, 5.275, 1.523], [3.446, 5.798, 6.946], [4.855, 3.908, 9.277], [0.79, 2.838, 10.16], [8.386, 5.135, 3.547], [2.887, 2.801, 8.275], [5.565, 6.484, 10.203], [4.105, 1.669, 2.949], [6.924, 3.855, 7.79], [9.311, 10.3, 9.005], [9.482, 5.445, 0.891], [3.915, 3.676, 8.114], [6.63, 1.868, 0.077], [1.503, 1.776, 5.157], [2.448, 10.357, 1.707], [1.736, 7.36, 7.73], [8.45, 7.667, 0.758]], "H": [[6.117, 0.815, 4.784], [10.113, 8.001, 4.847], [8.351, 0.495, 4.406], [6.616, 2.874, 7.429], [7.139, 2.825, 10.609], [10.702, 4.589, 6.763], [5.948, 8.933, 2.711], [4.514, 4.735, 2.039], [7.982, 2.533, 5.021], [10.528, 5.45, 5.219], [9.083, 7.126, 6.182], [7.67, 7.509, 8.776], [6.223, 5.629, 6.095], [9.544, 5.063, 9.53], [4.154, 2.951, 5.367], [2.587, 6.132, 4.996], [7.895, 9.924, 3.279], [8.531, 3.643, 1.235], [4.197, 9.97, 9.179], [9.906, 1.552, 1.221], [7.22, 10.012, 7.059], [4.794, 2.522, 3.036], [6.05, 6.38, 0.472], [9.465, 2.281, 5.912], [6.977, 8.252, 6.965], [1.052, 0.74, 10.594], [8.72, 2.906, 9.755], [7.991, 0.894, 2.716], [6.803, 1.625, 1.131], [10.53, 1.921, 6.999], [4.761, 1.16, 5.846], [7.573, 9.139, 5.556], [6.541, 0.71, 8.966], [3.126, 4.251, 4.83]], "Si": [[2.801, 1.681, 1.526], [10.279, 10.669, 3.08], [1.041, 7.848, 0.178], [1.185, 0.098, 5.82], [5.246, 8.345, 10.03], [3.504, 7.04, 2.36], [5.144, 9.475, 5.819], [10.553, 9.796, 7.697], [3.853, 9.041, 1.281], [10.632, 7.444, 8.018], [10.703, 2.797, 1.109], [0.41, 8.599, 3.932], [1.185, 6.904, 2.397], [3.116, 1.333, 9.338], [2.534, 10.584, 7.645], [0.732, 9.907, 1.243], [1.189, 4.743, 10.28], [7.114, 9.671, 10.472], [4.071, 5.34, 10.357], [4.805, 2.365, 10.521], [3.109, 9.919, 3.429], [0.567, 2.097, 3.669], [2.237, 8.622, 9.074], [2.587, 8.191, 6.265], [4.55, 7.428, 4.475], [1.925, 4.658, 1.795]]}}, "notes_on_the_results": {"known_limit": "A later test found that the cells of amorphous C₅₁H₂₈Si₂₁ at 2.037 g/cm³ (a packing of 82) have partly unmixed. On average, Si is 40% of the atoms in a cell's richer half and 6% in the other, where a random mix would give about 27% and 15%. The means over the cells may therefore depend on their size, and needn't be a uniform film's. "}, "run_times": ["melt and quenches on learned NEPs in LAMMPS, and an anneal on PET-MAD-S 1.6, 6 runs (121 to 126 atoms): 4,216 to 7,573 s each on 4 vCPUs (AMD EPYC, Intel Xeon).", "r²SCAN+rVV10 relaxation in VASP, 5 runs (121 to 126 atoms): 393 to 686 s each on 16 vCPUs (AMD EPYC, Intel Xeon).", "r²SCAN response to a field in VASP, 3 runs (122 to 126 atoms): 1,165 to 1,721 s each on 16 vCPUs (AMD EPYC, Intel Xeon).", "r²SCAN response to a field in VASP (again, by damped steps, as the Born charges had missed their sum rule) (123 atoms): 6,641 s on 16 vCPUs (Intel Xeon).", "r²SCAN+rVV10 force constants in VASP, 3 runs (122 to 126 atoms): 359 to 765 s each on 16 vCPUs (AMD EPYC, Intel Xeon).", "r²SCAN+rVV10 elastic constants in VASP, 5 runs (121 to 126 atoms): 702 to 1,385 s each on 16 vCPUs (AMD EPYC, Intel Xeon).", "HSE06 levels in VASP, 4 runs (122 to 126 atoms): 76 to 918 s each on 16 vCPUs (AMD EPYC, Intel Xeon).", "r²SCAN optical spectrum in VASP, 4 runs (122 to 126 atoms): 368 to 1,039 s each on 16 vCPUs (AMD EPYC, Intel Xeon).", "r²SCAN response to a field in VASP, with no result: 100 s on 16 vCPUs (AMD EPYC)."]}